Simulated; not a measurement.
{"formula": "BaRuIrO6", "space_group": "P312", "property": "lattice thermal conductivity", "of": {"temperature_K": 600}, "method": {"name": "the phonons' Boltzmann equation with three-phonon, four-phonon and isotope scattering but none by spins, and wave-like tunnelling between branches, on forces from r²SCAN", "program": "The DFT code, phono3py 4.13 and FourPhonon 1.3, with our own scripts for the force constants (and the DFT code for the ground state's spin–orbit coupling)", "known_error": "In our test of r²SCAN near 300 K on 44 crystals that are bonded in three dimensions, it lay typically 13% above single crystals' measured values and 50% above polycrystals', and one in ten was off by a factor of 2. None of those was a metal or a magnet, or held hydrogen."}, "notes": ["The crystal is taken as perfectly ordered, and any mixing of its elements on one kind of site, as in a solid solution, would usually lower the conductivity, and greatly if their masses differ widely.", "The conductivity is a mean over directions, for the perfect lattice as it is at 0 K, whether or not that survives to this temperature.", "The force constants were fitted to the forces in 78 randomly displaced supercells, with Born charges found by perturbation theory with PBEsol+U, on the crystal as relaxed in that, with a U of 2.5 eV on Ir and 3.5 eV on Ru.", "The forces are those of the antiferromagnetic state that was calculated, at 0 K. Heat that the spins carry is left out, and so is their scattering of phonons. That scattering would lower the lattice's part, above all where the spins are disordered. In our test at 300 K, MnF₂, MnO and MnTe, and NiO and Fe₂O₃ with a U, came out at 0.7 to 1.4 times their measured conductivities, but Cr₂O₃ at 3.4 times.", "The strongest bonds set the cubic forces' share, which says little of a loosely held atom.", "The carriers' medians are weighted by the heat that each mode carries, and that of the free path needn't be the product of the other two. These medians follow whichever modes still carry the heat, so more scattering can raise them.", "The carriers' speed along a direction is only its part that way, and the figures that name no direction are of the mean.", "Branches are counted from the lowest at each wavevector.", "The phonons' mesh has 1,089 wavevectors, and a listed mode's share of the heat is that of all its equivalent wavevectors together. The modes nearest Γ also stand for the longer waves that the mesh misses, so their shares, and those of the lowest frequencies, depend on the mesh.", "Tunnelling between branches is in the conductivity, and is left out of the shares of the heat and of the medians.", "The heat capacity and the diffusivity too are the vibrations' alone.", "Wavevectors q are in the reciprocal axes of the conventional cell.", "The values leave out spin–orbit coupling.", "The remaining notes are on the crystal's structure and ground state.", "The ground state's two gaps alone don't show whether spin–orbit coupling has inverted the bands.", "With spin–orbit coupling a gap in r²SCAN is usually too narrow, unless the bands are inverted, so it needn't be nearer the real one than the gap without.", "The magnetic orders were compared without spin–orbit coupling, which is strong on Ru and Ir, and can change which is lowest.", "r²SCAN can choose the wrong magnetic order, or give one to a crystal that really has none."], "caution": "Some of these results are doubtful; see the notes after them.", "structure": {"cell": {"a": 5.289, "c": 5.586}, "sites": [["Ba", "1a", 0, 0, 0], ["Ru", "1d", "1/3", "2/3", 0.5], ["Ir", "1f", "2/3", "1/3", 0.5], ["O", "6l", 0.0018, 0.3897, 0.6896]], "relaxed_in": "r²SCAN", "starting_structure": "a calculated one from the Alexandria database"}, "values": {"conductivity_W_per_m_K": 2.6, "conductivity_by_axis_W_per_m_K": {"a": 3.3, "b": 3.3, "c": 1.3}, "isotopically_pure_conductivity_W_per_m_K": 2.6, "conductivity_in_100_nm_grains_W_per_m_K": 2.3, "conductivity_by_axis_within_one_100_nm_grain_W_per_m_K": {"a": 2.9, "b": 2.9, "c": 1.1}, "frequency_below_which_heat_is_carried_in_100_nm_grains_cm-1": {"50%": 67, "90%": 273}, "percent_of_heat_by_the_lowest_three_branches_in_100_nm_grains": 58, "lattice_thermal_diffusivity_mm2_per_s": 1.0, "isochoric_heat_capacity_MJ_per_m3_K": 2.56, "heat_carriers": {"median_free_path_nm": null, "median_speed_km_per_s": 2.3, "median_lifetime_ps": null, "percent_of_heat_capacity_that_carries_half_the_heat": null}, "heat_carriers_along_the_best_direction": {"median_speed_km_per_s": 1.9, "median_lifetime_ps": null, "percent_of_heat_capacity_that_carries_half_the_heat": null}, "heat_carriers_along_the_worst_direction": {"median_speed_km_per_s": 1.4, "median_lifetime_ps": null, "percent_of_heat_capacity_that_carries_half_the_heat": null}, "frequency_below_which_heat_is_carried_cm-1": {"50%": 61, "90%": 264}, "percent_of_heat_by_frequency_cm-1": {"0 to 50": 36, "50 to 100": 30, "100 to 150": 12, "150 to 200": 7, "200 to 250": 2, "250 to 300": 6, "300 to 350": 2, "over 350": 4}, "percent_of_heat_by_branch": {"1": 19, "2": 22, "3": 21, "4": 4, "5": 1, "6": 11, "7 to 27": 22}, "modes_that_carry_the_most_heat": [{"branch": 3, "at": "q = (1/11, 0, 0)", "equivalent_wavevectors": 6, "frequency_cm-1": 37, "speed_km_per_s": 5.4, "lifetime_ps": null, "percent_of_heat": null}, {"branch": 3, "at": "q = (1/11, 0, 1/9)", "equivalent_wavevectors": 12, "frequency_cm-1": 43, "speed_km_per_s": 4.8, "lifetime_ps": null, "percent_of_heat": null}, {"branch": 2, "at": "q = (1/11, 0, 1/9)", "equivalent_wavevectors": 12, "frequency_cm-1": 23, "speed_km_per_s": 2.3, "lifetime_ps": null, "percent_of_heat": null}, {"branch": 3, "at": "q = (0, 0, 1/9)", "equivalent_wavevectors": 2, "frequency_cm-1": 25, "speed_km_per_s": 3.6, "lifetime_ps": null, "percent_of_heat": null}, {"branch": 3, "at": "q = (1/11, 1/11, 0)", "equivalent_wavevectors": 6, "frequency_cm-1": 61, "speed_km_per_s": 4.4, "lifetime_ps": null, "percent_of_heat": null}, {"branch": 1, "at": "q = (1/11, 0, 1/9)", "equivalent_wavevectors": 12, "frequency_cm-1": 20, "speed_km_per_s": 2.8, "lifetime_ps": null, "percent_of_heat": null}, {"branch": 2, "at": "q = (1/11, 1/11, 0)", "equivalent_wavevectors": 6, "frequency_cm-1": 28, "speed_km_per_s": 2.6, "lifetime_ps": null, "percent_of_heat": null}, {"branch": 3, "at": "q = (1/11, 0, 2/9)", "equivalent_wavevectors": 12, "frequency_cm-1": 55, "speed_km_per_s": 3.5, "lifetime_ps": null, "percent_of_heat": null}], "heat_capacity_weighted_anharmonic_linewidth_percent_of_frequency": 3.3, "cubic_forces_at_classical_thermal_displacements_percent_of_harmonic": 23, "four_phonon_percent_of_heat_carrying_phonons_scattering": 15, "tunnelling_percent_of_conductivity": 12}, "ground_state": {"method": "r²SCAN", "program": "The DFT code, and the DFT code for spin–orbit coupling, in r²SCAN's locally collinear form", "energy_above_hull_meV_per_atom": 14, "magnetic_order": "antiferromagnetic"}, "notes_on_the_results": {"notes": ["In a piezoelectric crystal single modes' lifetimes are sensitive to the dynamical quadrupoles, which are left out. So the listed modes have no lifetimes or shares of the heat, and only the speed is given for the carriers.", "The conductivity would be 17% higher without four-phonon scattering, and unchanged in the relaxation-time approximation.", "Our own correction for the longest sound waves, which phono3py's mesh samples poorly, gives 6% of the conductivity.", "The grains' walls are taken to scatter every phonon. The conductivity in grains includes 0.32 W/(m K) of tunnelling, which was calculated again with the walls' scattering added to the modes' widths. The values by axis within one grain include tunnelling.", "Tunnelling isn't calculated again for the mean values without four-phonon scattering and with one isotope of each element, but is held at 0.32 W/(m K).", "By the fitted force constants, the lowest optical mode at Γ is 88 cm⁻¹, moving the atoms mostly perpendicular to c, with 74% of its kinetic energy on Ba and 13% on Ir; and the lowest mode of the waves that double the cell, at L, is 33 cm⁻¹, moving the atoms mostly perpendicular to c, with 39% of its kinetic energy on Ba, 28% on Ir, 18% on O and 15% on Ru. Under 40 cm⁻¹ the fit can be off by tens of cm⁻¹, and can hide a weak instability. A mode can be low because its atoms are heavy, so these shares needn't show which atom is held most loosely.", "A separate calculation of its harmonic spectrum, by frozen waves, found no imaginary mode at its own wavevectors.", "The remaining notes are on the crystal's structure and ground state.", "Without a U, the gap in r²SCAN of a compound with moments on an open d shell can be several times too narrow.", "The two runs' gaps are 0.11 eV with the coupling and 0.57 eV without it. The gap with the coupling is given as it stands, so its difference from the ground state's own gap includes the change of PAW data.", "With spin–orbit coupling, Ir's spin density can point many ways within each atom, and r²SCAN has no unique form for that. The run with it takes the locally collinear form, which follows the spin's direction at each point. The gap and Ir's spin can depend strongly on that choice, and on the code. The projected form, which is the DFT code's default and takes only the spin along one axis, tends to give narrower gaps, and the multicollinear form wider ones. None is known to be the most accurate."]}, "run_times": {"this_property": ["Drawing of randomly displaced supercells: 2 s on 4 vCPUs (AMD EPYC).", "r²SCAN single point, 82 runs (spin-polarised): from 16 s (54 atoms, 12 k-points) to 1.9 min (90 atoms, 12 k-points) on 16 vCPUs, summing to 56 min.", "PBEsol+U single point, 6 runs (18 atoms, spin-polarised): from 11 s (32 k-points, light settings) to 37 s (192 k-points) on 4 vCPUs (AMD EPYC), summing to 2.0 min.", "PBEsol+U search for the lowest filling of the orbitals, 2 runs (18 atoms, 12 k-points, spin-polarised, light settings): 9 to 26 s each on 4 vCPUs (AMD EPYC).", "PBEsol+U relaxation (18 atoms, 75 k-points, spin-polarised, 6 steps): 8 s on 16 vCPUs (AMD EPYC).", "PBEsol+U single point with band energies, 3 runs (18 atoms, 196 k-points, spin-polarised): from 15 s (bands at 12 k-points) to 30 s (bands at 70 k-points) on 16 vCPUs (AMD EPYC), summing to 62 s.", "PBEsol+U DFPT permittivity and Born charges with their ground state (18 atoms, 196 k-points, further k-points of its own for the field's response, spin-polarised): 67 s on 16 vCPUs (AMD EPYC).", "phono3py and FourPhonon, phonon Boltzmann transport with three-phonon scattering and randomly sampled four-phonon processes, after a fit of force constants to given forces (9 atoms, 1,089 three-phonon q-points): 6.2 min on 16 vCPUs (Intel Xeon).", "Together these used 17 vCPU-hours."]}}